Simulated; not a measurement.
{"series": "Scattering at the faces of Cu (fcc), with one of its outermost Cu atoms missing from the cell", "what_changes": "the face", "about": "These values are gathered from the members' own records, and the series may have further members that aren't given here. A pair of members is compared in the methods that have both. The methods disagree on it if two put it in opposite orders, each by more than any stated margin, and it's otherwise too close to tell if one is within that margin. Signs are counted likewise. A percentage is null where the mean size is within the margin. Agreement between methods doesn't show that they're right.", "quantities": [{"quantity": "the defect's cross-section, in Å²", "methods_and_checks": ["Plane-wave PAW DFT in the DFT code gave the probabilities with which the face reflects each Bloch state at the Fermi level of a half-infinite crystal into each other one. Boltzmann's equation then gave what that costs a current along the face, with the crystal's own band velocities and one mean free path for all states. Nothing is fitted. Structures were relaxed in r²SCAN (with rVV10 under a sheet), in cells about 1 nm wide, but for steps and ordered layers. A learned potential first relaxed any defects and roughness, and annealed or melted any cover that was laid at random, which may have ordered. All methods share those structures. Faces and their endings were chosen by their geometry, and not by their energies. drift_lost is 0 for a face that keeps every electron's velocity along it, and 1 for a diffuse one, and it passes 1 where electrons are turned back. One minus it is the specularity that gives a thick film the same resistivity under Fuchs' boundary condition on this crystal's own Fermi surface. That isn't the one that the free-electron formula would fit, nor the share that keeps its wavevector. The added resistivity times the thickness is for one such face on a film that is much thicker than the mean free path, and doesn't depend on that path. Both are means over the current's directions in the face, unless one is named. A point defect's cross-section is the rise in drift_lost over the flat bare face's, times the area for each defect. The atoms are frozen. Left out are roughness on scales beyond the cell, any conduction by surface states or by a covering layer itself, collisions while an electron lingers at the face, and a thin film's own quantised bands. This method missed its lab check. The main method differed from 14 measured rises in resistivity of thin single-crystal films, of 6 elemental metals, by a factor of 1.8 on average (all too low), with a guessed roughness or cover and the other face diffuse. In the one magnet it was over fourfold too low. It differed from 12 measured effects of covering or roughening a face by a factor of 2.0 on average, and on differences between one metal's covers did hardly better than predicting none. Nearly all of those measurements are from one laboratory. No compound has a firm check. Earlier calculations of scattering at faces missed too. For adsorbates in eight small cells, a cutoff of 570 eV, a thicker slab and a denser self-consistent mesh each moved drift_lost by at most 1.5%, four times the summed k-points by at most 3% (but one bare face's by 7%), and a deeper and finer relaxation by at most 6%. Cells 1.5 times as wide moved it by at most 3% for four rough faces and by +13% for an oxidised one, and raised four lone adsorbates' cross-sections by 0 to 23%. A smearing of 0.2 eV can itself change a face's reflections. Quantum wave packets, in tight-binding models fitted to DFT, were run on wide unrelaxed films 4 to 10 nm thick, with a lifetime of 15 fs. Their rise over the bulk's resistivity was the following multiple of this model's for the same finite film: 1.07 to 1.4 for rough Cu(111) and Cu(100), 1.4 to 1.6 for rough Rh(111), 1.6 to 2.4 for rough Mo(100), 0.8 to 0.9 for flat Cu(111), 1.2 to 1.3 for flat Rh(111), and 1.6 to 1.9 for flat Mo(100). On flat Cu(100) they gave a rise of 2 to 4%, where this model gives under 0.5%."], "members": [{"member": "Cu(111)", "note": "It has one in each 89 Å².", "r²SCAN": 10.1, "PBEsol": 9.8, "LAK": 10.5}, {"member": "Cu(100)", "note": "It has one in each 102 Å².", "r²SCAN": 17.0, "PBEsol": 16.3, "LAK": 17.4}, {"member": "Cu(110)", "note": "It has one in each 108 Å².", "r²SCAN": 6.7, "PBEsol": 6.5, "LAK": 7.0}], "agreement": {"margin": 1.5, "all methods": {"on_each_member's_sign": {"agree": 3, "disagree": 0}, "on_each_pair's_order": {"agree": 3, "disagree": 0}}, "PBEsol against r²SCAN": {"on_each_member's_sign": {"agree": 3, "disagree": 0}, "on_each_pair's_order": {"agree": 3, "disagree": 0}, "mean_difference": -0.4, "mean_absolute_difference_as_percent_of_the_mean_size": 3.6, "mean_absolute_difference_in_changes_between_members_as_percent_of_their_mean_size": 4.9}, "LAK against r²SCAN": {"on_each_member's_sign": {"agree": 3, "disagree": 0}, "on_each_pair's_order": {"agree": 3, "disagree": 0}, "mean_difference": 0.367, "mean_absolute_difference_as_percent_of_the_mean_size": 3.3, "mean_absolute_difference_in_changes_between_members_as_percent_of_their_mean_size": 1.0}}}, {"quantity": "the rise in resistivity times thickness for one defect on each nm², in µΩ cm nm", "methods_and_checks": ["Plane-wave PAW DFT in the DFT code gave the probabilities with which the face reflects each Bloch state at the Fermi level of a half-infinite crystal into each other one. Boltzmann's equation then gave what that costs a current along the face, with the crystal's own band velocities and one mean free path for all states. Nothing is fitted. Structures were relaxed in r²SCAN (with rVV10 under a sheet), in cells about 1 nm wide, but for steps and ordered layers. A learned potential first relaxed any defects and roughness, and annealed or melted any cover that was laid at random, which may have ordered. All methods share those structures. Faces and their endings were chosen by their geometry, and not by their energies. drift_lost is 0 for a face that keeps every electron's velocity along it, and 1 for a diffuse one, and it passes 1 where electrons are turned back. One minus it is the specularity that gives a thick film the same resistivity under Fuchs' boundary condition on this crystal's own Fermi surface. That isn't the one that the free-electron formula would fit, nor the share that keeps its wavevector. The added resistivity times the thickness is for one such face on a film that is much thicker than the mean free path, and doesn't depend on that path. Both are means over the current's directions in the face, unless one is named. A point defect's cross-section is the rise in drift_lost over the flat bare face's, times the area for each defect. The atoms are frozen. Left out are roughness on scales beyond the cell, any conduction by surface states or by a covering layer itself, collisions while an electron lingers at the face, and a thin film's own quantised bands. This method missed its lab check. The main method differed from 14 measured rises in resistivity of thin single-crystal films, of 6 elemental metals, by a factor of 1.8 on average (all too low), with a guessed roughness or cover and the other face diffuse. In the one magnet it was over fourfold too low. It differed from 12 measured effects of covering or roughening a face by a factor of 2.0 on average, and on differences between one metal's covers did hardly better than predicting none. Nearly all of those measurements are from one laboratory. No compound has a firm check. Earlier calculations of scattering at faces missed too. For adsorbates in eight small cells, a cutoff of 570 eV, a thicker slab and a denser self-consistent mesh each moved drift_lost by at most 1.5%, four times the summed k-points by at most 3% (but one bare face's by 7%), and a deeper and finer relaxation by at most 6%. Cells 1.5 times as wide moved it by at most 3% for four rough faces and by +13% for an oxidised one, and raised four lone adsorbates' cross-sections by 0 to 23%. A smearing of 0.2 eV can itself change a face's reflections. Quantum wave packets, in tight-binding models fitted to DFT, were run on wide unrelaxed films 4 to 10 nm thick, with a lifetime of 15 fs. Their rise over the bulk's resistivity was the following multiple of this model's for the same finite film: 1.07 to 1.4 for rough Cu(111) and Cu(100), 1.4 to 1.6 for rough Rh(111), 1.6 to 2.4 for rough Mo(100), 0.8 to 0.9 for flat Cu(111), 1.2 to 1.3 for flat Rh(111), and 1.6 to 1.9 for flat Mo(100). On flat Cu(100) they gave a rise of 2 to 4%, where this model gives under 0.5%."], "members": [{"member": "Cu(111)", "note": "It has one in each 89 Å².", "r²SCAN": 1.18, "PBEsol": 1.14, "LAK": 1.23}, {"member": "Cu(100)", "note": "It has one in each 102 Å².", "r²SCAN": 1.94, "PBEsol": 1.86, "LAK": 1.99}, {"member": "Cu(110)", "note": "It has one in each 108 Å².", "r²SCAN": 0.88, "PBEsol": 0.86, "LAK": 0.92}], "agreement": {"margin": 0.2, "all methods": {"on_each_member's_sign": {"agree": 3, "disagree": 0}, "on_each_pair's_order": {"agree": 3, "disagree": 0}}, "PBEsol against r²SCAN": {"on_each_member's_sign": {"agree": 3, "disagree": 0}, "on_each_pair's_order": {"agree": 3, "disagree": 0}, "mean_difference": -0.0467, "mean_absolute_difference_as_percent_of_the_mean_size": 3.5, "mean_absolute_difference_in_changes_between_members_as_percent_of_their_mean_size": 5.7}, "LAK against r²SCAN": {"on_each_member's_sign": {"agree": 3, "disagree": 0}, "on_each_pair's_order": {"agree": 3, "disagree": 0}, "mean_difference": 0.0467, "mean_absolute_difference_as_percent_of_the_mean_size": 3.5, "mean_absolute_difference_in_changes_between_members_as_percent_of_their_mean_size": 0.9}}}]}